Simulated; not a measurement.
{"formula": "SrSb2B4O12", "space_group": "C2/c", "property": "electric field gradients and quadrupole couplings", "method": {"name": "r²SCAN", "program": "dft", "known_error": "In our tests on 74 crystals, 83 quadrupole couplings of various elements lay typically 10% from the measured ones, and within 25% four times in five, though small ones can be far off."}, "notes": ["The gradients are for atoms at rest. Vzz is the tensor's principal value of largest size. A coupling is the size of eQVzz/h, for the isotope's tabulated quadrupole moment Q (Stone, IAEA, INDC(NDS)-0833, 2021). A site's number counts its element's sites in the structure's order.", "Spin–orbit coupling is left out, which can move the gradients at and beside Sb. In our tests it moved some heavy elements' by next to nothing, and Bi's in Bi₂Se₃ by over half.", "The remaining notes are on the crystal's structure and ground state.", "The gap in r²SCAN is typically 20 to 30% too narrow, by our tests."], "values": {"sites": {"Sr": {"Vzz_1e21_V_per_m2": 5.75, "asymmetry": 0.18, "isotope": "87Sr", "quadrupole_coupling_size_MHz": 42.4, "highest_NQR_line_MHz": 7.05}, "Sb1": {"Vzz_1e21_V_per_m2": 6.79, "asymmetry": 0.26, "Vzz_axis": "at 89° to its shortest bond (to O)", "isotope": "121Sb", "quadrupole_coupling_size_MHz": 89.1, "highest_NQR_line_MHz": 26.4}, "Sb2": {"Vzz_1e21_V_per_m2": -6.64, "asymmetry": 0.53, "Vzz_axis": "towards a neighbouring O", "isotope": "121Sb", "quadrupole_coupling_size_MHz": 87.2, "highest_NQR_line_MHz": 24.9}, "B1": {"Vzz_1e21_V_per_m2": 2.54, "asymmetry": 0.22, "isotope": "11B", "quadrupole_coupling_size_MHz": 2.49, "highest_NQR_line_MHz": 1.26}, "B2": {"Vzz_1e21_V_per_m2": 2.55, "asymmetry": 0.25, "isotope": "11B", "quadrupole_coupling_size_MHz": 2.5, "highest_NQR_line_MHz": 1.26}, "O1": {"Vzz_1e21_V_per_m2": 8.74, "asymmetry": 0.32, "isotope": "17O", "quadrupole_coupling_size_MHz": 5.41, "highest_NQR_line_MHz": 1.59}, "O2": {"Vzz_1e21_V_per_m2": 8.77, "asymmetry": 0.54, "isotope": "17O", "quadrupole_coupling_size_MHz": 5.43, "highest_NQR_line_MHz": 1.55}, "O3": {"Vzz_1e21_V_per_m2": 8.99, "asymmetry": 0.51, "isotope": "17O", "quadrupole_coupling_size_MHz": 5.57, "highest_NQR_line_MHz": 1.6}, "O4": {"Vzz_1e21_V_per_m2": 9.08, "asymmetry": 0.06, "isotope": "17O", "quadrupole_coupling_size_MHz": 5.62, "highest_NQR_line_MHz": 1.68}, "O5": {"Vzz_1e21_V_per_m2": 11.5, "asymmetry": 0.75, "isotope": "17O", "quadrupole_coupling_size_MHz": 7.1, "highest_NQR_line_MHz": 1.96}, "O6": {"Vzz_1e21_V_per_m2": 8.27, "asymmetry": 0.12, "isotope": "17O", "quadrupole_coupling_size_MHz": 5.12, "highest_NQR_line_MHz": 1.53}}}, "structure": {"cell": {"a": 6.787, "b": 11.693, "c": 11.272, "beta": 100.93}, "sites": [["Sr", "4e", 0, 0.5351, 0.25], ["Sb", "4c", 0.25, 0.25, 0], ["Sb", "4e", 0, 0.1944, 0.25], ["B", "8f", 0.1222, 0.0248, 0.8916], ["B", "8f", 0.1527, 0.1672, 0.6164], ["O", "8f", 0.0361, 0.2581, 0.576], ["O", "8f", 0.0773, 0.0569, 0.6206], ["O", "8f", 0.1468, 0.325, 0.3387], ["O", "8f", 0.1712, 0.0786, 0.3499], ["O", "8f", 0.2063, 0.1815, 0.1514], ["O", "8f", 0.2201, 0.4063, 0.0626]], "relaxed_in": "r²SCAN", "starting_structure": "a guess, made by putting other elements into another crystal's structure, and relaxing or resizing it with learned potentials"}, "ground_state": {"method": "r²SCAN", "program": "dft", "energy_above_hull_meV_per_atom": 0, "magnetic_order": "none"}, "notes_on_the_results": {"notes": ["By Löwdin's projections, Sb1's p orbital along the axis of Vzz holds 0.55 electrons, and the two across it 0.58 each on average; Sb2's p orbital along the axis of Vzz holds 0.57 electrons, and the two across it 0.56 each on average. These counts move charge from anions to cations, so they compare only between sites with like neighbours, and to about 0.03 electron. In our tests an imbalance of under 0.2 electron followed the gradient poorly."]}, "run_times": {"this_property": ["r²SCAN single point with electric field gradients (38 atoms, 108 k-points): 15 s on 16 vCPUs (AMD EPYC).", "r²SCAN single point (38 atoms, 108 k-points): 38 s on 16 vCPUs (AMD EPYC).", "Together these used 14 vCPU-minutes."]}}